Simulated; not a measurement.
{"material": "amorphous In₁₄Ge₁₁Te₇₅", "family": "selector and phase-change alloys", "design": {"base": "Te", "second": "In", "second_percent": 14, "third": "Ge", "third_percent": 11, "fourth": null, "fourth_percent": 0}, "nominal_atomic_percent": {"Ge": 11.0, "In": 14.0, "Te": 75.0}, "method": "One cell of this glass, which learned potentials quenched from the melt and DFT then relaxed. One cell's values scatter about the glass's. The melts were cooled under a load, which was chosen to bring six trial glasses near their measured densities. So fast a quench leaves more disorder than a real glass has, and the composition may really crystallise or unmix. VASP then calculated the cells in r²SCAN+rVV10 at one k-point, without spin. A cell counts as relaxed if no force is over 0.15 eV/Å. A learned potential proposes how the ions follow a strain or a field, and directions in which it slides are pinned. That can leave one cell's modulus a fifth too high. The moduli are Voigt's averages, an upper bound. Neighbours are counted within 0.4 Å of the sum of their covalent radii but not across four-membered rings, and their means are over the atoms. The mean bond length averages each kind of bond's median. The formation energy is from the elements' crystals and molecules, whose runs had their own cutoff and k-meshes, with no correction. The electrons' responses are plain r²SCAN's. The spectrum is of independent electrons on a finer mesh, with the empty bands raised by HSE06's shift. Tauc's line is fitted where α is 100,000 to 400,000 per cm. The index is at 1550 nm, from that spectrum alone. The index leaves out the defects' absorption, below the Tauc gap or under 0.25 eV in r²SCAN. A nearly gapless cell's index can be a fifth from the others'.", "check_against_measurements": {"summary": "Against measurements on chalcogenide films and glasses, this method's mean error, and its root-mean-square error in a change, were: density 3% low and 4% (32 cases, and 1 with no value); Young's modulus 14% low and 20% (32 cases); index 7% high and 11% (18 cases); dielectric constant κ 4% high and 24% (8 cases, and 2 with no value); Tauc gap 22% low and 29% (27 cases). Over amorphous materials of all sorts, they were 1% high and 2% for 50 bond lengths, and 1% high and 13% for 53 coordination numbers. Between like materials the Tauc gap did no better than predicting no change. There were too few cases to judge dielectric constant κ. No formation energy or thermal conductivity was compared.", "properties": {"density": {"bar": "met", "least_change_taken_as_resolved": "10%"}, "Young's modulus": {"bar": "missed, with an error in a change of 20%, against a bar of 13% and 44% for predicting no change", "least_change_taken_as_resolved": "22%"}, "refractive index": {"bar": "missed, with an error in a change of 11%, against a bar of 3.5% and 22% for predicting no change", "least_change_taken_as_resolved": "13%"}, "mean bond length": {"bar": "missed, with an error in a change of 2.7% among films, against a bar of 2% and 22% for predicting no change", "least_change_taken_as_resolved": "4%"}, "mean coordination number": {"bar": "missed, with an error in a change of 13% (15% among films), against a bar of 10% and 69% for predicting no change", "least_change_taken_as_resolved": "17%"}}, "failed": {"Tauc gap, between like materials": "an error in a change of 29%, against a bar of 9% and 24% for predicting no change"}}, "atoms_in_the_cell": {"Ge": 11, "In": 14, "Te": 75}, "density_g_per_cm3": 5.654, "youngs_modulus_gpa": 21.822, "mean_coordination": 2.88, "mean_bond_length_angstrom": 2.815, "formation_energy_ev_per_atom": -0.059, "refractive_index": 4.603, "tauc_gap_ev": 0.596, "bulk_modulus_gpa": 17.311, "shear_modulus_gpa": 8.459, "hse06_gap_between_levels_at_gamma_ev": 0.648, "failures": ["It gave no response to a field. The electrons didn't reach self-consistency."], "structure_from_the_learned_potential": {"cubic_cell_side_angstrom": 15.023, "positions_angstrom": {"Ge": [[9.639, 13.576, 3.181], [5.109, 8.464, 8.989], [7.241, 6.602, 2.103], [0.406, 3.25, 5.242], [8.678, 9.398, 10.375], [10.815, 9.28, 13.228], [1.146, 12.349, 9.424], [0.868, 0.552, 11.917], [9.21, 5.108, 8.742], [14.476, 9.433, 14.353], [12.241, 7.846, 1.968]], "In": [[0.258, 4.578, 12.611], [12.572, 6.938, 10.855], [13.764, 12.941, 6.907], [11.92, 1.928, 2.432], [2.126, 14.301, 5.369], [7.662, 0.98, 2.01], [3.609, 5.38, 6.528], [6.674, 13.592, 5.914], [2.225, 12.236, 13.233], [5.043, 8.599, 5.015], [2.295, 2.733, 9.035], [1.298, 10.36, 4.463], [7.978, 0.962, 12.398], [3.961, 3.349, 12.407]], "Te": [[7.873, 13.29, 1.26], [12.182, 5.506, 6.548], [2.55, 10.323, 1.959], [11.905, 0.102, 9.741], [3.46, 10.662, 6.377], [4.49, 13.531, 14.663], [8.482, 0.46, 4.724], [8.924, 11.021, 12.863], [9.278, 5.027, 4.802], [8.119, 11.169, 6.431], [5.713, 14.437, 8.425], [0.902, 4.711, 7.322], [5.52, 10.169, 12.444], [14.441, 2.77, 1.548], [12.024, 8.077, 8.089], [10.342, 11.579, 4.597], [4.411, 13.043, 4.311], [13.611, 11.444, 0.752], [1.032, 14.656, 7.995], [5.494, 2.468, 1.006], [14.476, 7.24, 0.733], [13.14, 9.722, 12.07], [8.936, 6.303, 0.178], [14.71, 4.862, 3.342], [0.11, 7.878, 4.898], [10.855, 3.656, 12.225], [0.293, 0.403, 14.448], [11.725, 4.333, 9.121], [5.363, 7.61, 11.483], [3.363, 0.831, 11.107], [11.234, 13.977, 7.265], [0.335, 6.456, 10.467], [1.203, 12.575, 0.984], [10.924, 5.573, 1.926], [1.752, 9.07, 10.939], [9.222, 7.662, 7.905], [8.135, 3.601, 6.922], [6.686, 3.352, 13.469], [5.135, 7.466, 0.821], [9.221, 1.415, 9.812], [14.6, 10.641, 8.23], [6.28, 9.948, 0.515], [2.313, 4.343, 14.45], [6.784, 4.497, 3.556], [3.435, 11.579, 10.618], [11.515, 2.742, 5.136], [10.136, 14.832, 13.941], [6.622, 10.335, 3.36], [13.773, 1.391, 5.983], [12.736, 5.35, 13.589], [6.326, 2.238, 9.408], [6.343, 13.688, 12.217], [12.022, 14.171, 2.435], [8.056, 13.449, 9.778], [14.838, 13.172, 11.606], [14.932, 12.839, 4.329], [2.625, 8.433, 8.003], [9.667, 2.552, 0.904], [6.463, 10.743, 8.911], [10.857, 9.728, 0.804], [9.875, 7.203, 11.91], [12.236, 1.341, 12.923], [10.866, 10.7, 9.441], [10.687, 12.9, 11.512], [3.142, 0.961, 0.096], [12.496, 8.679, 4.434], [8.376, 8.214, 3.854], [14.696, 2.53, 10.668], [7.435, 4.798, 10.631], [3.228, 6.695, 4.061], [6.117, 6.865, 7.152], [3.635, 4.988, 10.153], [2.015, 9.311, 13.767], [4.338, 2.497, 6.686], [2.623, 1.996, 4.417]]}}, "structure_relaxed_by_dft": {"cubic_cell_side_angstrom": 15.208, "positions_angstrom": {"Ge": [[9.806, 13.841, 3.202], [5.04, 8.505, 9.048], [7.275, 6.679, 2.259], [0.404, 3.297, 5.254], [8.572, 9.456, 10.635], [10.928, 9.402, 13.528], [1.266, 12.485, 9.409], [0.935, 0.522, 11.901], [9.294, 5.174, 8.958], [14.617, 9.608, 14.605], [12.422, 8.014, 2.115]], "In": [[0.304, 4.647, 12.597], [12.652, 6.85, 11.172], [13.905, 13.218, 7.023], [12.056, 2.043, 2.52], [2.081, 14.526, 5.306], [7.871, 1.138, 2.032], [3.79, 5.215, 6.388], [6.718, 13.752, 5.768], [2.244, 12.354, 13.291], [5.211, 8.581, 5.027], [2.261, 2.756, 9.063], [1.301, 10.512, 4.425], [8.171, 0.605, 12.776], [4.016, 3.024, 12.647]], "Te": [[8.041, 13.618, 1.234], [12.366, 5.844, 6.855], [2.55, 10.669, 1.875], [11.974, 0.125, 10.022], [3.549, 10.727, 6.304], [4.598, 13.619, 14.608], [8.597, 0.484, 4.751], [9.078, 11.222, 13.228], [9.388, 5.199, 5.006], [8.156, 11.346, 6.37], [5.97, 14.631, 8.332], [1.071, 4.819, 7.318], [5.474, 10.131, 12.569], [14.552, 2.922, 1.579], [12.064, 8.277, 8.437], [10.416, 11.82, 4.648], [4.37, 13.184, 4.284], [13.721, 11.711, 0.712], [1.024, 14.841, 7.969], [5.614, 2.563, 1.069], [14.723, 7.561, 0.986], [13.249, 9.734, 12.325], [9.011, 6.518, 0.34], [14.86, 4.972, 3.385], [0.064, 8.086, 5.09], [10.826, 3.427, 12.232], [0.493, 0.61, 14.444], [11.836, 4.425, 9.25], [5.138, 7.591, 11.517], [3.402, 0.699, 11.016], [11.387, 14.364, 7.398], [0.291, 6.608, 10.472], [1.145, 12.869, 0.824], [11.085, 5.736, 1.949], [1.656, 9.161, 11.035], [9.287, 7.787, 8.234], [8.115, 3.747, 7.109], [6.756, 3.036, 13.708], [5.172, 7.61, 0.975], [9.402, 1.525, 10.347], [14.669, 10.879, 8.326], [6.506, 9.995, 0.564], [2.443, 4.556, 14.361], [6.933, 4.554, 3.75], [3.553, 11.576, 10.79], [11.636, 2.859, 5.188], [10.439, 14.837, 14.22], [6.75, 10.526, 3.33], [13.887, 1.527, 6.095], [12.96, 5.239, 13.597], [5.963, 2.42, 9.247], [6.443, 13.721, 12.09], [12.218, 14.439, 2.566], [8.17, 13.59, 9.712], [15.047, 13.366, 11.546], [15.049, 12.976, 4.386], [2.598, 8.581, 8.016], [9.856, 2.7, 0.928], [6.466, 10.697, 8.913], [11.076, 9.915, 0.907], [9.937, 7.305, 12.322], [12.475, 1.259, 13.106], [10.67, 10.849, 9.565], [10.765, 12.928, 11.726], [3.277, 0.871, 15.158], [12.707, 8.931, 4.57], [8.261, 8.234, 4.175], [14.965, 2.528, 10.656], [8.072, 4.766, 11.184], [3.455, 6.634, 3.98], [6.074, 6.849, 7.314], [4.188, 4.63, 10.203], [1.951, 9.442, 13.908], [4.336, 2.314, 6.84], [2.474, 1.973, 4.273]]}}, "run_times": ["melt and quench on a learned NEP in LAMMPS, and an anneal on PET-MAD-S 1.6, 6 runs (100 atoms): 756 to 1,438 s each on 4 vCPUs (AMD EPYC, Intel Xeon).", "r²SCAN+rVV10 relaxation in VASP, 6 runs (100 atoms): 972 to 4,157 s each on 16 vCPUs (AMD EPYC).", "r²SCAN response to a field in VASP, with no result, 3 runs: 126 to 5,978 s each on 16 vCPUs (AMD EPYC, Intel Xeon).", "r²SCAN+rVV10 elastic constants in VASP, 6 runs (100 atoms): 1,029 to 2,139 s each on 16 vCPUs (AMD EPYC, Intel Xeon).", "HSE06 levels in VASP, 4 runs (100 atoms): 186 to 273 s each on 16 vCPUs (AMD EPYC, Intel Xeon).", "r²SCAN optical spectrum in VASP, 4 runs (100 atoms): 385 to 594 s each on 16 vCPUs (AMD EPYC, Intel Xeon).", "r²SCAN response to a field in VASP (100 atoms): 1,741 s on 16 vCPUs (Intel Xeon).", "r²SCAN+rVV10 force constants in VASP (100 atoms): 558 s on 16 vCPUs (AMD EPYC)."]}